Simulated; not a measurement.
{"formula": "Tl2Mn(SO4)2·6H2O", "space_group": "P2_1/c", "property": "electric field gradients and quadrupole couplings", "method": {"name": "r²SCAN+U+rVV10 (U = 1.7 eV on Mn)", "program": "dft", "known_error": "In our tests on 74 crystals, none a known magnet or with a U, 83 quadrupole couplings lay typically 10% from the measured ones, but small ones can be far off, and in four salts with nearly degenerate d orbitals Fe's Mössbauer splittings were mostly 1.6 to 3 times too large."}, "notes": ["The gradients are for atoms at rest. Vzz is the tensor's principal value of largest size. A coupling is the size of eQVzz/h, for the isotope's tabulated quadrupole moment Q (Stone, IAEA, INDC(NDS)-0833, 2021). A site's number counts its element's sites in the structure's order.", "Spin–orbit coupling is left out, which can move the gradients at and beside Tl. In our tests it moved some heavy elements' by next to nothing, and Bi's in Bi₂Se₃ by over half.", "We haven't compared a gradient at Tl with measurement, so the known error doesn't cover it.", "The gradients are those of the magnetic state, whose order, uneven filling of the orbitals or slight distortion can give a site a gradient or an asymmetry that the structure's symmetry forbids. Where it makes a site's atoms differ, the largest is given. An NQR line leaves out the hyperfine field of that order, which would split it.", "Our tests had no ²H. Where water or a CH₃, NH₃ or NH₄ group turns, a measured coupling is an average, and can be far smaller.", "The remaining notes are on the crystal's structure and ground state.", "In our tests on oxides of divalent Mn or Ni, the gap in r²SCAN with a U was mostly too narrow, by up to 1.8 eV.", "With spin–orbit coupling a gap in r²SCAN+U+rVV10 is usually too narrow, so it needn't be nearer the real one than the gap without.", "r²SCAN+U+rVV10 can choose the wrong magnetic order, or give one to a crystal that really has none."], "caution": "Some of these results are doubtful; see the notes after them.", "values": {"sites": {"Tl": {"Vzz_1e21_V_per_m2": -3.72, "asymmetry": 0.98}, "Mn": {"Vzz_1e21_V_per_m2": -2.13, "asymmetry": 0.8, "Vzz_axis": "at 18° to its shortest bond (to O)", "isotope": "55Mn", "quadrupole_coupling_size_MHz": 17.0, "highest_NQR_line_MHz": 4.65}, "H1": {"Vzz_1e21_V_per_m2": 3.28, "asymmetry": 0.1, "isotope": "2H", "quadrupole_coupling_size_MHz": 0.227, "highest_NQR_line_MHz": 0.176}, "H2": {"Vzz_1e21_V_per_m2": 3.06, "asymmetry": 0.11, "isotope": "2H", "quadrupole_coupling_size_MHz": 0.211, "highest_NQR_line_MHz": 0.164}, "H3": {"Vzz_1e21_V_per_m2": 3.43, "asymmetry": 0.11, "isotope": "2H", "quadrupole_coupling_size_MHz": 0.237, "highest_NQR_line_MHz": 0.184}, "H4": {"Vzz_1e21_V_per_m2": 3.31, "asymmetry": 0.12, "isotope": "2H", "quadrupole_coupling_size_MHz": 0.229, "highest_NQR_line_MHz": 0.178}, "H5": {"Vzz_1e21_V_per_m2": 3.21, "asymmetry": 0.13, "isotope": "2H", "quadrupole_coupling_size_MHz": 0.222, "highest_NQR_line_MHz": 0.173}, "H6": {"Vzz_1e21_V_per_m2": 3.46, "asymmetry": 0.12, "isotope": "2H", "quadrupole_coupling_size_MHz": 0.239, "highest_NQR_line_MHz": 0.187}, "S": {"Vzz_1e21_V_per_m2": -0.88, "asymmetry": 0.54, "isotope": "33S", "quadrupole_coupling_size_MHz": 1.48, "highest_NQR_line_MHz": 0.775}, "O1": {"Vzz_1e21_V_per_m2": -11.7, "asymmetry": 0.86, "isotope": "17O", "quadrupole_coupling_size_MHz": 7.23, "highest_NQR_line_MHz": 1.96}, "O2": {"Vzz_1e21_V_per_m2": 13.5, "asymmetry": 0.03, "isotope": "17O", "quadrupole_coupling_size_MHz": 8.38, "highest_NQR_line_MHz": 2.51}, "O3": {"Vzz_1e21_V_per_m2": -12.4, "asymmetry": 0.84, "isotope": "17O", "quadrupole_coupling_size_MHz": 7.65, "highest_NQR_line_MHz": 2.08}, "O4": {"Vzz_1e21_V_per_m2": 13.2, "asymmetry": 0.11, "isotope": "17O", "quadrupole_coupling_size_MHz": 8.17, "highest_NQR_line_MHz": 2.45}, "O5": {"Vzz_1e21_V_per_m2": -12.6, "asymmetry": 0.75, "isotope": "17O", "quadrupole_coupling_size_MHz": 7.81, "highest_NQR_line_MHz": 2.15}, "O6": {"Vzz_1e21_V_per_m2": 13.3, "asymmetry": 0.04, "isotope": "17O", "quadrupole_coupling_size_MHz": 8.24, "highest_NQR_line_MHz": 2.47}, "O7": {"Vzz_1e21_V_per_m2": 13.2, "asymmetry": 0.06, "isotope": "17O", "quadrupole_coupling_size_MHz": 8.16, "highest_NQR_line_MHz": 2.45}}}, "structure": {"cell": {"a": 6.144, "b": 12.361, "c": 9.17, "beta": 106.44}, "sites": [["Tl", "4e", 0.3549, 0.1528, 0.6433], ["Mn", "2a", 0, 0, 0], ["H", "4e", 0.007, 0.694, 0.6509], ["H", "4e", 0.0698, 0.6016, 0.7759], ["H", "4e", 0.0964, 0.1258, 0.2598], ["H", "4e", 0.328, 0.0936, 0.2277], ["H", "4e", 0.335, 0.6517, 0.5229], ["H", "4e", 0.3564, 0.5631, 0.4065], ["S", "4e", 0.2623, 0.6297, 0.087], ["O", "4e", 0.0284, 0.1192, 0.8269], ["O", "4e", 0.0469, 0.6724, 0.1087], ["O", "4e", 0.1692, 0.1136, 0.1789], ["O", "4e", 0.2156, 0.5607, 0.9503], ["O", "4e", 0.3175, 0.5736, 0.5021], ["O", "4e", 0.383, 0.5637, 0.2215], ["O", "4e", 0.4111, 0.7214, 0.0735]], "relaxed_in": "r²SCAN+U+rVV10 (U = 1.7 eV on Mn)", "starting_structure": "a calculated one from the Materials Project"}, "ground_state": {"method": "r²SCAN+U+rVV10", "program": "dft", "energy_above_hull_meV_per_atom": 0, "magnetic_order": "ferromagnetic", "kind_of_order_is_decided_in_this_method": false}, "notes_on_the_results": {"notes": ["By Löwdin's projections, Mn's d orbitals hold 5.19 electrons, and dxy + dx²−y² − (dxz + dyz)/2 − dz² is −0.01, with z along the axis of Vzz. These counts move charge from anions to cations, so they compare only between sites with like neighbours, and to about 0.03 electron. A positive imbalance makes Vzz more positive, but uneven p orbitals, which aren't counted, often outweigh it.", "Where the asymmetry is near 1, Vzz's sign and axis say little.", "The remaining notes are on the crystal's structure and ground state.", "The crystal's strongest bonds, judged by their lengths, formed layers before its relaxation, and now form a three-dimensional network.", "The magnetic order is undecided, since the lowest states are too close to rank with confidence.", "The ground state's band edges weren't searched for again with spin–orbit coupling, so its gap with that may be too wide."]}, "run_times": {"this_property": ["r²SCAN+U+rVV10 single point with electric field gradients (62 atoms, 60 k-points, spin-polarised): 95 s on 16 vCPUs (AMD EPYC).", "r²SCAN+U+rVV10 single point (62 atoms, 60 k-points, spin-polarised): 1.9 min on 16 vCPUs (AMD EPYC).", "Together these used 56 vCPU-minutes."]}}